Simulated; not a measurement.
{"formula": "V(NH3)3F3", "space_group": "P2_1/c", "property": "electric field gradients and quadrupole couplings", "method": {"name": "r²SCAN+U+rVV10 (U = 1 eV on V)", "program": "dft", "known_error": "In our tests on 74 crystals, none a known magnet or with a U, 83 quadrupole couplings lay typically 10% from the measured ones, but small ones can be far off, and in four salts with nearly degenerate d orbitals Fe's Mössbauer splittings were mostly 1.6 to 3 times too large."}, "notes": ["The gradients are for atoms at rest. Vzz is the tensor's principal value of largest size. A coupling is the size of eQVzz/h, for the isotope's tabulated quadrupole moment Q (Stone, IAEA, INDC(NDS)-0833, 2021). A site's number counts its element's sites in the structure's order.", "The gradients are those of the magnetic state, whose order, uneven filling of the orbitals or slight distortion can give a site a gradient or an asymmetry that the structure's symmetry forbids. Where it makes a site's atoms differ, the largest is given. An NQR line leaves out the hyperfine field of that order, which would split it.", "Our tests had no ²H, and no ¹⁴N in a molecule. Where water or a CH₃, NH₃ or NH₄ group turns, a measured coupling is an average, and can be far smaller.", "The remaining notes are on the crystal's structure and ground state.", "In our tests on oxides, the gap in r²SCAN with a U missed measured ones by 0.5 eV on average, and was about as often too wide as too narrow.", "r²SCAN+U+rVV10 can choose the wrong magnetic order, or give one to a crystal that really has none."], "caution": "Some of these results are doubtful; see the notes after them.", "structure": {"cell": {"a": 5.689, "b": 8.937, "c": 10.354, "beta": 89.26}, "sites": [["V", "4e", 0.2398, 0.2186, 0.2321], ["N", "4e", 0.0053, 0.6111, 0.1397], ["N", "4e", 0.2549, 0.0185, 0.1148], ["N", "4e", 0.4876, 0.173, 0.6056], ["H", "4e", 0.0017, 0.1554, 0.4512], ["H", "4e", 0.0192, -0.0016, 0.3682], ["H", "4e", 0.1112, 0.5472, 0.6329], ["H", "4e", 0.174, 0.6244, 0.1704], ["H", "4e", 0.2523, 0.0447, 0.0186], ["H", "4e", 0.3455, 0.7115, 0.8803], ["H", "4e", 0.4034, 0.5419, 0.6321], ["H", "4e", 0.4592, 0.18, 0.5086], ["H", "4e", 0.4912, 0.0613, 0.6272], ["F", "4e", 0.0136, 0.7195, 0.8733], ["F", "4e", 0.2288, 0.1079, 0.8395], ["F", "4e", 0.4958, 0.1401, 0.3264]], "relaxed_in": "r²SCAN+U+rVV10 (U = 1 eV on V)", "starting_structure": "a calculated one from the Materials Project"}, "values": {"sites": {"V": {"Vzz_1e21_V_per_m2": -11.4, "asymmetry": 0.24, "Vzz_axis": "at 89° to its shortest bond (to F)", "isotope": "51V", "quadrupole_coupling_size_MHz": 14.3, "highest_NQR_line_MHz": 3.05}, "N1": {"Vzz_1e21_V_per_m2": -5.41, "asymmetry": 0.08, "isotope": "14N", "quadrupole_coupling_size_MHz": 2.67, "highest_NQR_line_MHz": 2.06}, "N2": {"Vzz_1e21_V_per_m2": -5.53, "asymmetry": 0.08, "isotope": "14N", "quadrupole_coupling_size_MHz": 2.73, "highest_NQR_line_MHz": 2.11}, "N3": {"Vzz_1e21_V_per_m2": -5.38, "asymmetry": 0.03, "isotope": "14N", "quadrupole_coupling_size_MHz": 2.66, "highest_NQR_line_MHz": 2.02}, "H1": {"Vzz_1e21_V_per_m2": 3.24, "asymmetry": 0.08, "isotope": "2H", "quadrupole_coupling_size_MHz": 0.224, "highest_NQR_line_MHz": 0.173}, "H2": {"Vzz_1e21_V_per_m2": 3.32, "asymmetry": 0.07, "isotope": "2H", "quadrupole_coupling_size_MHz": 0.23, "highest_NQR_line_MHz": 0.176}, "H3": {"Vzz_1e21_V_per_m2": 3.29, "asymmetry": 0.09, "isotope": "2H", "quadrupole_coupling_size_MHz": 0.227, "highest_NQR_line_MHz": 0.175}, "H4": {"Vzz_1e21_V_per_m2": 3.23, "asymmetry": 0.08, "isotope": "2H", "quadrupole_coupling_size_MHz": 0.223, "highest_NQR_line_MHz": 0.172}, "H5": {"Vzz_1e21_V_per_m2": 3.19, "asymmetry": 0.1, "isotope": "2H", "quadrupole_coupling_size_MHz": 0.22, "highest_NQR_line_MHz": 0.171}, "H6": {"Vzz_1e21_V_per_m2": 3.23, "asymmetry": 0.09, "isotope": "2H", "quadrupole_coupling_size_MHz": 0.224, "highest_NQR_line_MHz": 0.172}, "H7": {"Vzz_1e21_V_per_m2": 3.39, "asymmetry": 0.09, "isotope": "2H", "quadrupole_coupling_size_MHz": 0.234, "highest_NQR_line_MHz": 0.181}, "H8": {"Vzz_1e21_V_per_m2": 3.31, "asymmetry": 0.09, "isotope": "2H", "quadrupole_coupling_size_MHz": 0.228, "highest_NQR_line_MHz": 0.176}, "H9": {"Vzz_1e21_V_per_m2": 3.17, "asymmetry": 0.09, "isotope": "2H", "quadrupole_coupling_size_MHz": 0.219, "highest_NQR_line_MHz": 0.169}, "F1": {"Vzz_1e21_V_per_m2": 5.06, "asymmetry": 0.72}, "F2": {"Vzz_1e21_V_per_m2": 5.47, "asymmetry": 0.81}, "F3": {"Vzz_1e21_V_per_m2": 5.12, "asymmetry": 0.62}}}, "ground_state": {"method": "r²SCAN+U+rVV10", "program": "dft", "energy_above_hull_meV_per_atom": 0, "magnetic_order": "ferromagnetic", "kind_of_order_is_decided_in_this_method": false}, "notes_on_the_results": {"notes": ["By Löwdin's projections, V's d orbitals hold 3.17 electrons, and dxy + dx²−y² − (dxz + dyz)/2 − dz² is −0.84, with z along the axis of Vzz. These counts move charge from anions to cations, so they compare only between sites with like neighbours, and to about 0.03 electron. A positive imbalance makes Vzz more positive, but uneven p orbitals, which aren't counted, often outweigh it.", "Where the asymmetry is near 1, Vzz's sign and axis say little.", "The remaining notes are on the crystal's structure and ground state.", "The magnetic order is undecided, since the lowest states are too close to rank with confidence.", "The gap depends on the order: in r²SCAN+U+rVV10 and on the same k-points, another state, with opposed spins and no net moment, has a gap that is 0.09 eV wider.", "The electrons with a U may settle in several states, and this is the lowest that a search found in this cell."]}, "run_times": {"this_property": ["r²SCAN+U+rVV10 single point with electric field gradients (64 atoms, 96 k-points, spin-polarised): 78 s on 16 vCPUs (AMD EPYC).", "r²SCAN+U+rVV10 single point (64 atoms, 96 k-points, spin-polarised): 1.7 min on 16 vCPUs (AMD EPYC).", "Together these used 49 vCPU-minutes."]}}